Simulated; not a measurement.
{"formula": "Ca2MgPoO6", "space_group": "P2_1/c", "property": "electric field gradients and quadrupole couplings", "method": {"name": "r²SCAN", "program": "dft", "known_error": "In our tests on 74 crystals, 83 quadrupole couplings of various elements lay typically 10% from the measured ones, and within 25% four times in five, though small ones can be far off."}, "notes": ["The gradients are for atoms at rest. Vzz is the tensor's principal value of largest size. A coupling is the size of eQVzz/h, for the isotope's tabulated quadrupole moment Q (Stone, IAEA, INDC(NDS)-0833, 2021). A site's number counts its element's sites in the structure's order.", "Spin–orbit coupling is left out, which can move the gradients at and beside Po. In our tests it moved some heavy elements' by next to nothing, and Bi's in Bi₂Se₃ by over half.", "We haven't compared a gradient at Po with measurement, so the known error doesn't cover it.", "The remaining notes are on the crystal's structure and ground state.", "Nearly all the compounds of Po from which the hull is built are copies of like elements' compounds, so a missing competing phase is likelier than usual."], "caution": "The crystal's structure or ground state is in some doubt; see the notes after the results.", "values": {"sites": {"Ca": {"Vzz_1e21_V_per_m2": -2.59, "asymmetry": 0.37, "isotope": "43Ca", "quadrupole_coupling_size_MHz": 2.56, "highest_NQR_line_MHz": 0.54}, "Mg": {"Vzz_1e21_V_per_m2": -0.25, "asymmetry": 0.35, "Vzz_axis": "at 37° to its shortest bond (to O)", "isotope": "25Mg", "quadrupole_coupling_size_MHz": 1.21, "highest_NQR_line_MHz": 0.355}, "Po": {"Vzz_1e21_V_per_m2": -3.69, "asymmetry": 0.74}, "O1": {"Vzz_1e21_V_per_m2": 11.3, "asymmetry": 0.1, "isotope": "17O", "quadrupole_coupling_size_MHz": 6.97, "highest_NQR_line_MHz": 2.09}, "O2": {"Vzz_1e21_V_per_m2": 11.5, "asymmetry": 0.11, "isotope": "17O", "quadrupole_coupling_size_MHz": 7.12, "highest_NQR_line_MHz": 2.13}, "O3": {"Vzz_1e21_V_per_m2": 11.5, "asymmetry": 0.06, "isotope": "17O", "quadrupole_coupling_size_MHz": 7.14, "highest_NQR_line_MHz": 2.14}}}, "structure": {"cell": {"a": 5.521, "b": 5.699, "c": 9.601, "beta": 124.64}, "sites": [["Ca", "4e", 0.2322, 0.0551, 0.7477], ["Mg", "2a", 0, 0, 0], ["Po", "2d", 0.5, 0, 0.5], ["O", "4e", 0.1506, 0.1986, 0.4485], ["O", "4e", 0.2482, 0.7066, 0.4429], ["O", "4e", 0.3575, 0.0396, 0.2534]], "relaxed_in": "r²SCAN", "starting_structure": "a guess, made by putting other elements into another crystal's structure, with its cell estimated from like compounds, by learned potentials and a fit to DFT's volumes"}, "ground_state": {"method": "r²SCAN", "program": "dft", "energy_above_hull_meV_per_atom": 0, "magnetic_order": "none"}, "notes_on_the_results": {"notes": ["The remaining notes are on the crystal's structure and ground state.", "Spin–orbit coupling narrows the gap in r²SCAN little, if at all. In our tests on such compounds of Pb, Bi or Po, that gap was typically 20 to 30% narrower than HSE06's, which may itself be too wide."]}, "run_times": {"this_property": ["r²SCAN single point with electric field gradients (20 atoms, 150 k-points): 19 s on 16 vCPUs (Intel Xeon)."]}}